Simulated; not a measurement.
{"title": "In(CH₃)₂* → InCH₃* + CH₃(g), at a surface As atom on GaAs(110)", "sort": "desorption of a radical", "process": "epitaxy on GaAs from the vapour, or its doping, pretreatment or contamination", "equation": "In(CH₃)₂* → InCH₃* + CH₃(g)", "surface": "GaAs(110): unreconstructed, and the face of cleavage rather than the usual one of growth. It is clean but for the reacting site. The site is two bonded surface atoms (Ga and As), of which the first bears CH₃ and the second In(CH₃)₂. The step takes place at the second of those two atoms. In the equation, * marks a group on the surface.", "series": [{"series": "desorption of a radical, as the reaction changes (crystal: GaAs; face: (110); cover of the other sites: none; other atom's group: CH₃; at a surface As atom)", "what_changes": "the reaction", "here": "In(CH₃)₂* → InCH₃* + CH₃(g)"}, {"series": "desorption of a radical, as the crystal changes (reaction: In(CH₃)₂* → InCH₃* + CH₃(g); face: (110); cover of the other sites: none; group's atom: the anion; other atom's group: CH₃)", "what_changes": "the crystal", "here": "GaAs, at a surface As atom"}], "method": {"slab": "The slab has 5 atomic layers, and was built at the bulk's r²SCAN+rVV10 lattice constants. Its lowest layer is held, as is the underside's ending of H. The top's reconstruction and cover were chosen, and weren't tested against others. For this record DFT relaxed all but the 24 held atoms of the slab's 85 (Ga₃₀InAs₃₀C₃H₂₁), in a periodic cell of 11.98 by 11.30 Å at 90° (1.35 nm²) that is 27.5 Å high.", "dft": "Plane-wave PAW DFT in our DFT code, with a cutoff of 510 eV (around which the plane waves fade out), a 2×2 mesh of k-points shifted from Γ by 0.5 and 0.5 of a step, Gaussian smearing of 0.02 eV and a dipole correction. Each gas is one molecule in a box, at the same cutoff. Structures were converged on r²SCAN+rVV10's own forces, to 0.03 eV/Å unless a doubt says otherwise, by our optimiser, in which a learned potential only chooses the next point. Each energy is then a single point with a search for lower electronic states, magnetic ones included. The values in HSE06-D3(BJ), rev-vdW-DF2, RPBE and ωB97M-V are such single points on r²SCAN+rVV10's structures, and not those methods' own minima or saddles. RPBE has no dispersion term, so can put a state that dispersion binds, as it does a large adsorbed molecule, far too high.", "search": "Where a state's sites or forms were searched, that was done with the potential PET-MAD (PET-MAD-S 1.6, learned from r²SCAN without spin), with D3(BJ) added. DFT relaxed the lowest few, and its lowest is given, passing over any that were seen to have split or swapped atoms. A lower form may exist."}, "known_errors": ["Too few measurements were found to check this sort of step. Against the measured barrier to methyl's desorption from GaAs(001), whose face and coverage needn't be ours, r²SCAN+rVV10 was 0.37 eV too low (19% of its size). On the same structures the error was 0.26 eV (13%) in HSE06-D3(BJ), 0.36 eV (18%) in rev-vdW-DF2, 0.74 eV (38%) in RPBE.", "On our structures, mostly of non-metals, VASP's single points repeated 133 of r²SCAN+rVV10's barriers to 0.008 eV on average (1% of their mean size), and 159 reaction energies to 0.012 eV (1%). A finer k-mesh moved such values by under 0.01 eV on average (under 1%), and by 0.17 eV at most.", "Energies are electronic ones, extrapolated to no smearing, with no zero-point, thermal or entropy terms and no spin–orbit coupling. They hold for this slab and coverage, and the slab's size wasn't varied for this case."], "values": [{"quantity": "desorption energy", "definition": "The energy that it takes to break the In–C bond and carry the radical to the gas, with the surface relaxed before and after. No path between the two was calculated.", "eV": {"r²SCAN+rVV10": 2.1, "HSE06-D3(BJ)": 2.34, "rev-vdW-DF2": 2.12, "RPBE": 1.54}, "agreement": "The slab's 3 methods with dispersion agree on the sign, and span 0.24 eV, or 11% of r²SCAN+rVV10's value. RPBE, without dispersion, has the same sign as r²SCAN+rVV10."}], "states": {"about": "All of these are r²SCAN+rVV10's, unless a key names another method. An atom's number is its place in the cell, and a bonded neighbour is any atom within about 1.3 times the sum of the covalent radii, which at a saddle can be a mere contact. Atoms' moments are Hirshfeld's. A slab's gap and edges are those of the whole thin slab at its k-points, surface states and underside included, so they aren't the material's own. Those points omit Γ, so they can overstate even the slab's gap, and serve only to compare states. Where a molecule has no bound empty level, its LUMO is a state of its box. The dipole is the whole cell's, and is positive where its positive end is on top.", "each": [{"state": "the surface before", "formula": "Ga₃₀InAs₃₀C₃H₂₁", "forms_relaxed_by_dft": 2, "bonded_neighbours_Å": {"In77": "C82 2.16, C78 2.16, As2 2.64", "C78": "H80 1.09, H81 1.09, H79 1.09, In77 2.16"}, "bader_charges_e": {"In77": 1.11, "C78": -0.4}, "gap_eV": {"r²SCAN+rVV10": 1.79, "HSE06-D3(BJ)": 2.18}, "band_edges_from_the_vacuum_eV": {"r²SCAN+rVV10": {"highest_filled": -5.03, "lowest_empty": -3.23}, "HSE06-D3(BJ)": {"highest_filled": -5.23, "lowest_empty": -3.04}}, "dipole_e_Å": 0.21, "positions_Å": "As2 4.03 1.29 15.25; In77 3.90 -0.86 16.79; C78 5.84 -1.47 17.52; H79 6.09 -0.80 18.35; H80 5.81 -2.50 17.89; H81 6.62 -1.35 16.77; C82 1.96 -1.51 17.49"}, {"state": "the surface after", "formula": "Ga₃₀InAs₃₀C₂H₁₈", "forms_relaxed_by_dft": 2, "bonded_neighbours_Å": {"In77": "C78 2.18, As2 2.76, As1 2.91, Ga10 2.95"}, "bader_charges_e": {"In77": 0.83}, "moments_muB": {"cell": 1.0, "In77": 0.25, "Ga10": 0.18}, "gap_eV": {"r²SCAN+rVV10": 0.59, "HSE06-D3(BJ)": 0.88}, "band_edges_from_the_vacuum_eV": {"r²SCAN+rVV10": {"highest_filled": -5.09, "lowest_empty": -4.5}, "HSE06-D3(BJ)": {"highest_filled": -5.26, "lowest_empty": -4.38}}, "dipole_e_Å": 0.1, "positions_Å": "As1 0.07 1.16 15.36; As2 3.93 1.16 15.34; Ga10 2.00 -3.03 15.02; In77 2.11 -0.53 16.56; C78 1.92 -0.44 18.73"}, {"state": "CH₃ in the gas", "formula": "CH₃", "bonded_neighbours_Å": {"C1": "H4 1.08, H3 1.08, H2 1.08"}, "bader_charges_e": {"C1": -0.1}, "moments_muB": {"molecule": 1.0, "C1": 0.82}, "homo_lumo_gap_eV": {"r²SCAN+rVV10": 3.84, "HSE06-D3(BJ)": 4.4}}]}, "run_times": ["relaxations with the learned potential PET-MAD and D3(BJ), 2 runs (81 to 85 atoms): 58 to 61 s each on 8 vCPUs (AMD EPYC, Intel Xeon).", "r²SCAN+rVV10 relaxation in our DFT code, with the learned potential PET-MAD choosing the steps, 4 runs (81 to 85 atoms): 124 to 766 s each on 16 vCPUs (AMD EPYC, Intel Xeon).", "r²SCAN+rVV10 single point in our DFT code, with a search for lower electronic states, 4 runs (81 to 85 atoms): 208 to 1,091 s each on 16 vCPUs (Intel Xeon).", "rev-vdW-DF2 single point in our DFT code, with a search for lower electronic states, 2 runs (81 to 85 atoms): 111 to 723 s each on 16 vCPUs (AMD EPYC, Intel Xeon).", "RPBE single point in our DFT code, with a search for lower electronic states, 2 runs (81 to 85 atoms): 85 to 287 s each on 16 vCPUs (AMD EPYC).", "HSE06-D3(BJ) single point in our DFT code, with a search for lower electronic states (85 atoms): 26 s on one H100.", "ωB97M-V single point in our DFT code, with a search for lower electronic states (85 atoms): 74 s on one H100.", "HSE06-D3(BJ) single point in our DFT code, with a search for lower electronic states (81 atoms): 759 s on 32 vCPUs (Intel Xeon).", "r²SCAN+rVV10 relaxation of a molecule in our DFT code, with the learned potential PET-MAD choosing the steps (4 atoms): 38 s on 8 vCPUs (AMD EPYC).", "r²SCAN+rVV10 single point of a molecule in our DFT code, with a search for lower electronic states (4 atoms): 19 s on 8 vCPUs (AMD EPYC).", "rev-vdW-DF2 single point of a molecule in our DFT code, with a search for lower electronic states (4 atoms): 12 s on 8 vCPUs (AMD EPYC).", "RPBE single point of a molecule in our DFT code, with a search for lower electronic states (4 atoms): 8 s on 8 vCPUs (AMD EPYC).", "HSE06-D3(BJ) single point of a molecule in our DFT code, with a search for lower electronic states (4 atoms): 12 s on 8 vCPUs (AMD EPYC).", "ωB97M-V single point of a molecule in our DFT code, with a search for lower electronic states (4 atoms): 27 s on 8 vCPUs (AMD EPYC)."]}